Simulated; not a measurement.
{"formula": "MnFeIr4Ga2", "space_group": "P4/mmm", "property": "optical response and colour of a metal", "method": {"name": "r²SCAN", "program": "dft", "known_error": "In our tests on 21 metals, its reflectance near 633 nm missed the measured one by 4 percentage points in the median, but by 19 to 28 in copper, TiN and AuAl₂, and in an earlier test by 38 in VN."}, "notes": ["The spectrum is that of independent particles, without local fields or spin–orbit coupling. The free electrons' damping isn't calculated, but taken as 0.1 eV. The transitions between bands are smeared by 0.1 eV, and their lifetimes, which would smooth peaks and dips, are left out.", "A reflectance is a flat surface's at normal incidence, and the colour is that of its mirror reflection in daylight. They and ε are means over polarisations. The film is free-standing and has that mean ε, and the sunlight is AM1.5G. The sphere is far smaller than the wavelength, and a value for a range is a mean over photon energy.", "These are the figures of the magnetic order that is given, and can change much with that order. The plasma energy and colour can be far off if the moments are false.", "The lowest plasmon is taken as the first energy at which ε₁ rises through zero with an ε₂ under 2, or under 5 if that zero is sharp. The strongest peak of energy loss can lie far higher. Over 8 eV ε₁ often grazes zero, so the plasmon can be many eV wide, and another zero could have counted. Its energy hasn't been tested against measurement.", "The remaining notes are on the crystal's structure and ground state.", "r²SCAN can give a metal moments that are too large, or that the real one lacks, and can choose the wrong order."], "values": {"unscreened_plasma_energy_of_free_electrons_eV": 3.83, "least_unscreened_plasma_energy_over_polarisations_eV": 3.76, "polarisation_of_plasmon_and_onset": "none, as they are those of the mean ε", "lowest_plasmon_eV": 20.41, "interband_onset_eV": null, "reflectance_percent": {"450 nm": 50, "550 nm": 52, "633 nm": 51, "650 nm": 51}, "permittivity_at_633_nm": {"ε1": 11, "ε2": 22}, "interband_ε2": {"0.5 eV": 14, "0.75 eV": 12, "1 eV": 17, "1.25 eV": 21, "1.5 eV": 21, "2 eV": 22, "3 eV": 21, "5 eV": 9.6}, "colour_CIELAB": {"L*": 77, "a*": -1, "b*": 1, "C*": 1}, "sunlight_absorbed_by_an_opaque_piece_percent": 49, "daylight_through_a_10_nm_film_percent": 19, "width_of_hyperbolic_range_eV": 0.0, "absorption_of_a_small_sphere_in_water_um2_per_um3": {"400 to 700 nm": 9.4, "700 to 1350 nm": 3.6}, "mean_interband_ε2_from_800_to_2500_nm": 17}, "structure": {"cell": {"a": 4.271, "c": 6.044}, "sites": [["Mn", "1a", 0, 0, 0], ["Fe", "1d", 0.5, 0.5, 0.5], ["Ir", "4i", 0, 0.5, 0.254], ["Ga", "1b", 0, 0, 0.5], ["Ga", "1c", 0.5, 0.5, 0]], "relaxed_in": "r²SCAN", "starting_structure": "a calculated one from the Open Quantum Materials Database"}, "ground_state": {"method": "r²SCAN", "program": "dft", "energy_above_hull_meV_per_atom": 0, "magnetic_order": "ferromagnetic"}, "notes_on_the_results": {"notes": ["The free electrons' plasma energy is 3.83 eV (3.9 across c and 3.8 along c). The mean ε₁ first rises through zero at 0.71 eV, but with an ε₂ of 16 that is too damped to count as a plasmon. The lowest zero that is sharp, or has little loss, is the plasmon at 20.41 eV.", "Up to 8 eV, the mean ε₂ of the transitions between bands has a local peak of 24 at 1.8 eV. It is already over 1 at 0.3 eV, the lowest energy that is looked at, so no onset is given. A clear window, in which it stays under 1 just above the plasmon, is looked for only where the plasmon lies under 5 eV.", "At 633 nm, depending on the polarisation, it reflects 50% across c and 52% along c, a contrast of 3 points by the unrounded values.", "The absorption of a small sphere of it in water has no strong, clear peak between 0.5 and 5 eV, but rises to 55 μm² per μm³ by 5 eV. The sphere's plasmon needs ε₁ near −3.5 and a small ε₂.", "From 5.68 eV to 5.82 eV, ε₁ is negative for one polarisation and positive for another, and that is the widest of several such stretches. But to count as hyperbolic it has to be larger in size than ε₂ in both, and no such range is 0.05 eV wide. Within that stretch it comes nearest at 5.71 eV, where ε is −0.18 + 7.2i across c and 0.17 + 6.9i along c."]}, "run_times": {"this_property": ["r²SCAN single point with independent-particle optics (8 atoms, 768 k-points, 384-point k-mesh for the optics, 133 bands, k·p interpolation between the k-points, spin-polarised): 2.6 min on 4 vCPUs (AMD EPYC)."]}}